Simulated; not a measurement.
{"what": "the O 1s XPS line, atom by atom", "series": ["the O 1s line in this stack, by the atom's bonds and depth, with typical atoms of the commonest and the most unlike bondings", "the O 1s line of O in each bonding at an interface, from that of the amorphous Al₂O₃ there, by the stack"], "stack": "Al₂O₃ on In₀.₅Ga₀.₅As(110)", "model": "The clean cell has 262 atoms and is 11.8 × 12.5 Å in the plane. It repeats 18 Å of In₀.₅Ga₀.₅As and 12 Å of amorphous Al₂O₃, with no vacuum. The cell is a periodic stack of 18 Å of In₀.₅Ga₀.₅As(110), at its own r²SCAN lattice in the plane, and 12 Å of amorphous Al₂O₃, of about 3.2 g/cm³. The alloy is ordered, with In and Ga in alternate (110) planes, and Ga in the outer ones. The channel's two faces have 8 Ga–O, 4 As–Al, 2 Ga–H and 2 As–H bonds. The film has just enough oxygen to close every shell. The learned potentials NEP89 and PET-MAD melted the film and cooled it over about 110 ps, with restraints that kept the faces' chosen bonds, the layers and a small dipole, and kept it from crystallising. It was chosen from several such quenches for a clean gap and a weak field in the channel, in r²SCAN. r²SCAN made and undid 12 defects in it, to let it settle, and relaxed its atoms and its period. A real interface has many local structures, and this is only one model. Its faces' As was allowed to bond to the film's metal but not to O, which sets a large dipole. Six As and two Ga atoms there are threefold. In HSE06 the film's bands, and probably its defects' levels with them, lie 1.5 eV lower against the channel than on a cation-terminated (001) face, and the barrier for electrons is 1.2 eV in place of 2.8. Measured barriers are nearer the latter.", "method": "XPS binding energies by ΔSCF in VASP 6.6.1, with plane waves to 420 eV and PAW potentials, in the screened hybrid HSE06, the meta-GGA r²SCAN and the GGA PBEsol, each self-consistent. A binding energy is the total energy with one core electron taken from one atom, less the ground state's, with the atoms held. The valence electrons relax about the hole. The hole is spherical and has no spin, and the other core electrons are frozen, so there are no multiplets, spin–orbit splittings, satellites or widths. The structures were relaxed beforehand in our DFT code's HSE06. The runs have the one k-point (¼, ¼, ¼). The electron leaves the cell, and the hole's periodic images are removed by this study's own solution of Komsa and Pasquarello's model, with the layers' calculated optical permittivities. That leaves a lone hole at its nearest interface, with the thick layer on each side going on for ever, and with any layer of under 8.5 Å between them as it is. No layer has free carriers. The PAW files are Al_GW, As_GW, Ga_d, H, In_d and O. VASP's warning from BRMIX comes once, as a charged cell's run starts from neutral atoms' densities, and is harmless there. Where mixing didn't settle, a run went on by direct minimisation, and any error from FEXCP is that first try's.", "known_errors": "Against measurements, this study's HSE06 values (r²SCAN's at metals) were off on average by 0.32 eV (28.4%) in 55 shifts of atoms at interfaces or defects (with the right sign in 50 of the 51 of 0.3 eV or more), 0.33 eV (12.1%) in 16 shifts between layers (with the right sign in 16 of the 16 of 0.3 eV or more) and 0.42 eV (42% of a typical shift of 1 eV) in 38 lines counted from another element's or from a metal's Fermi level. Our marks are 25% with nine right signs in ten for each of the first two groups, and 0.5 eV for the third. By those, the first misses. Without GeO₂'s values, whose miss led us to change Ge's PAW file, the first group was 0.29 eV (26.6%) off, and the first misses. 49 more measured values have no calculated one. A measured peak's assignment to a bonding is itself often inferred, and some were measured on another shell, as Ga's and Ge's 3d. Of the shifts in the first two groups, O's 12 were 0.50 eV (32.1%) off. As a test of the frozen core, HSE06's shifts between gas molecules were set against all-electron ΔSCF in PySCF: O 1s was, on average over 15 shifts, 0.02 eV (1%) off. In r²SCAN, a cell of twice the area moved six shifts in three clean stacks by up to 0.04 eV (4% of a shift of 1 eV), and a 4 × 4 mesh of k-points by up to 0.01. A shift between two layers includes this model's interface dipole. Its error can only be judged from the band offsets, which have the functional's own error too. In our DFT code's HSE06 its barrier for holes from In₀.₅Ga₀.₅As into amorphous Al₂O₃, as a mean over its interfaces, is 1.04 eV (39%) over one laboratory's measurement.", "conventions": "A shift is positive where the binding energy is higher, and counts from a layer's mean line in the clean stack: O 1s from that of the amorphous Al₂O₃. A mean line is that of the layer's regular inner atoms, with their mean initial state and the mean screening of up to three of them. A shift's initial-state part is that of the core's Kohn–Sham level in the ground state, and its final-state part is the rest, which comes from how the hole is screened. Each binding energy is calculated as a difference from the same line in a gas, and put on an absolute scale by the measured O 1s at 539.9 eV in H₂O (as given in Huang, J. Chem. Theory Comput., 20, 7990, 2024). A shift uses no measured value. The valence edge of In₀.₅Ga₀.₅As is its bulk's, at the layer's middle in the clean stack, in each functional's own bands, and a crystal's includes spin–orbit coupling. Its distance from this cell's last filled level is our DFT code's, with r²SCAN's for PBEsol. A measurement from the Fermi level is higher by that level's height over the edge. An IAO charge is an atom's charge in our DFT code's intrinsic atomic orbitals, in HSE06, without the hole. Atoms keep their numbers in the clean stack. A depth counts from the plane that divides two layers, which an interface's own atoms can lie on either side of. Interface 1 is the upper (110) face of In₀.₅Ga₀.₅As under Al₂O₃. Interface 2 is the lower (110) face of In₀.₅Ga₀.₅As under Al₂O₃.", "mean_lines": [{"line": "O 1s", "layer": "amorphous Al₂O₃", "inner_atoms": 50, "of_which_a_hole_counts_in_the_mean": 3, "shift_eV": "the zero", "O 1s binding energy from the valence edge of In₀.₅Ga₀.₅As, eV": {"HSE06": 532.25, "r²SCAN": 532.46, "PBEsol": 532.57}, "standard_deviation_of_their_initial_state_shifts_in_PBEsol_eV": 0.51, "slope_of_the_layer's_initial_state_shifts_along_z_in_PBEsol_eV_per_nm": -0.34, "part of the line that is screening by the other layers, in the continuum model, eV": -0.17}], "atoms_with_a_hole": [{"atom": "O109", "place": "1.0 Å into the amorphous Al₂O₃ from interface 1", "bonds_angstrom": {"Al240": 1.759, "Al153": 1.887, "Ga98": 2.054}, "bond_angles_degrees": [101, 118, 127], "iao_charge": -0.85, "O 1s shift, eV": {"HSE06": -1.4, "r²SCAN": -1.39, "PBEsol": -1.32}, "parts_of_PBEsol's_shift_eV": {"initial_state": -0.23, "final_state": -1.09}}, {"atom": "O185", "place": "1.2 Å into the amorphous Al₂O₃ from interface 1", "bonds_angstrom": {"Al242": 1.724, "Al250": 1.779, "Al240": 1.886}, "bond_angles_degrees": [91, 96, 113], "iao_charge": -0.92, "O 1s shift, eV": {"HSE06": -0.57, "r²SCAN": -0.58, "PBEsol": -0.56}, "parts_of_PBEsol's_shift_eV": {"initial_state": -0.24, "final_state": -0.32}}, {"atom": "O187", "place": "2.8 Å into the amorphous Al₂O₃ from interface 1", "bonds_angstrom": {"Al148": 1.819, "Al189": 1.904, "Al238": 1.958, "Al168": 2.027}, "iao_charge": -0.87, "O 1s shift, eV": {"HSE06": -0.01, "r²SCAN": 0.0, "PBEsol": 0.02}, "parts_of_PBEsol's_shift_eV": {"initial_state": 0.42, "final_state": -0.4}}, {"atom": "O175", "place": "5.2 Å into the amorphous Al₂O₃ from interface 1", "bonds_angstrom": {"Al235": 1.753, "Al205": 1.755, "Al154": 1.798}, "bond_angles_degrees": [99, 106, 152], "iao_charge": -0.92, "O 1s shift, eV": {"HSE06": -0.69, "r²SCAN": -0.68, "PBEsol": -0.64}, "parts_of_PBEsol's_shift_eV": {"initial_state": -0.68, "final_state": 0.04}}, {"atom": "O166", "place": "5.3 Å into the amorphous Al₂O₃ from interface 1", "bonds_angstrom": {"Al132": 1.71, "Al183": 1.8, "Al148": 1.855}, "bond_angles_degrees": [94, 124, 142], "iao_charge": -0.91, "O 1s shift, eV": {"HSE06": -0.07, "r²SCAN": -0.06, "PBEsol": -0.07}, "parts_of_PBEsol's_shift_eV": {"initial_state": -0.06, "final_state": -0.01}}, {"atom": "O208", "place": "4.0 Å into the amorphous Al₂O₃ from interface 2", "bonds_angstrom": {"Al182": 1.751, "Al126": 1.792, "Al128": 1.843}, "bond_angles_degrees": [112, 122, 126], "iao_charge": -0.9, "O 1s shift, eV": {"HSE06": 0.41, "r²SCAN": 0.4, "PBEsol": 0.37}, "parts_of_PBEsol's_shift_eV": {"initial_state": 0.4, "final_state": -0.03}}, {"atom": "O202", "place": "3.0 Å into the amorphous Al₂O₃ from interface 2", "bonds_angstrom": {"Al255": 1.657, "Al128": 1.679}, "bond_angles_degrees": [137], "iao_charge": -0.96, "O 1s shift, eV": {"HSE06": -1.95, "r²SCAN": -1.92, "PBEsol": -1.84}, "parts_of_PBEsol's_shift_eV": {"initial_state": -1.65, "final_state": -0.19}}, {"atom": "O121", "place": "0.6 Å into the amorphous Al₂O₃ from interface 2", "bonds_angstrom": {"Al179": 1.786, "Al152": 1.816, "Ga10": 2.024}, "bond_angles_degrees": [113, 114, 128], "iao_charge": -0.85, "O 1s shift, eV": {"HSE06": -0.79, "r²SCAN": -0.79, "PBEsol": -0.77}, "parts_of_PBEsol's_shift_eV": {"initial_state": 0.25, "final_state": -1.02}}], "agreement_of_the_functionals_on_those_shifts": {"margin": 0.1, "all methods": {"on_each_atom's_sign": {"agree": 6, "disagree": 0, "too_close_to_tell": 2}, "on_each_pair's_order": {"agree": 25, "disagree": 0, "too_close_to_tell": 3}}, "r²SCAN against HSE06": {"on_each_atom's_sign": {"agree": 6, "disagree": 0, "too_close_to_tell": 2}, "on_each_pair's_order": {"agree": 25, "disagree": 0, "too_close_to_tell": 3}, "mean_difference": 0.00625, "mean_absolute_difference_as_percent_of_the_mean_size": 1.5, "mean_absolute_difference_in_changes_between_atoms_as_percent_of_their_mean_size": 1.6}, "PBEsol against HSE06": {"on_each_atom's_sign": {"agree": 6, "disagree": 0, "too_close_to_tell": 2}, "on_each_pair's_order": {"agree": 25, "disagree": 0, "too_close_to_tell": 3}, "mean_difference": 0.0325, "mean_absolute_difference_as_percent_of_the_mean_size": 5.8, "mean_absolute_difference_in_changes_between_atoms_as_percent_of_their_mean_size": 6.1}}, "PBEsol's initial-state shifts of all the O atoms, with no hole": [{"layer": "amorphous Al₂O₃", "bonded_to": "two Al", "atoms": 6, "mean_eV": -1.45, "range_eV": [-1.65, -1.21]}, {"layer": "amorphous Al₂O₃", "bonded_to": "three Al", "atoms": 73, "mean_eV": 0.06, "range_eV": [-0.86, 1.02]}, {"layer": "amorphous Al₂O₃", "bonded_to": "four Al", "atoms": 3, "mean_eV": 0.22, "range_eV": [-0.06, 0.42]}, {"layer": "amorphous Al₂O₃", "bonded_to": "two Al and one Ga", "atoms": 8, "mean_eV": -0.12, "range_eV": [-0.79, 0.28]}], "median minutes for one hole on 32 CPUs, with each functional starting from the last one's orbitals": {"PBEsol": 6.0, "r²SCAN": 10.1, "HSE06": 48.7}, "run_times": ["single points of the ground state in VASP, in PBEsol, then r²SCAN, then HSE06 (262 atoms): 8,737 s on 32 vCPUs (AMD EPYC).", "single points with a core hole in VASP, in PBEsol, then r²SCAN, then HSE06, 8 runs (262 atoms): 2,832 to 5,218 s each on 32 vCPUs (AMD EPYC, Intel Xeon)."]}